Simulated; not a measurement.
{"material": "amorphous Al₀.₆Hf₀.₄O₁.₄₆N₀.₁₆ on GaN", "family": "amorphous insulators on GaN and silicon carbide", "design": {"channel": "GaN", "host": "Al", "guest": "Hf", "share": 0.4, "nitrogen": 0.1}, "what": "one cell of amorphous Al₀.₆Hf₀.₄O₁.₄₆N₀.₁₆", "formula": "Al27Hf18N7O66", "method": "Quenched from the melt with the learned potential PET-MAD, which also gave the vibrations, and relaxed with its cell in r²SCAN (our DFT code). The gap with vibrations is from one snapshot, so its difference from the gap at rest is noisy. A gap is at Γ. It passes over one filled level for every 20 anions, and up to as many empty ones that are spread over fewer than ten atoms. The optical permittivity is from r²SCAN in VASP.", "check_against_measurements": {"summary": "Barriers for holes were compared with 18 photoemission values from three groups, mostly of simple oxides on GaN. A change of insulator within one group's values was 0.63 eV off, against 1.03 eV for predicting no change, but among the metal oxides alone it was hardly better than predicting no change. Barriers for electrons failed the same check (1.6 eV off, no better than no change), and oxynitrides, the interface's own dipole and the other properties are unchecked.", "properties": {"barrier for holes": {"bar": "missed, with an error in a change of 0.63 eV, where 0.5 was allowed and predicting no change gives 1.03", "least_change_taken_as_resolved": "0.65 eV"}}, "failed": {"barrier for electrons": "an error in a change of 1.63 eV, against a bar of 0.50 and 1.60 for predicting no change"}}, "known_limit": "Against 12 measured cases on GaN and SiC, ten of this method's conduction edges were within about 0.8 eV, as often high as low. MgO's was about 3 eV too low, and that of an oxide of Al and Ti 1.5 eV too high. So a change in the barrier for electrons between insulators was no better than predicting none.", "caveats": ["By our own rule, a cell is partly crystallised if its cations' strongest Bragg peak is over half a perfect crystal's. Glassy ones have 0.15 to 0.4 of it, and some lie between.", "The hybrid's gaps of these glasses can miss those of real films by about 2 eV either way. Silica's is 9.9 eV against a measured 8.9 (Afanas'ev and Stesmans, 2000), and MgO's barriers on GaN are 2.3 eV for holes and 0.1 for electrons, against a measured 1.2 and 2.8 (Supardan and colleagues, 2019)."], "quench_ps": 14.1, "partly_crystallised": false, "density_g_cm3": 5.927, "optical_permittivity_zz": 3.508, "gap_ev": {"r2scan": 4.373, "hse06": 5.41, "dielectric_dependent_pbe0": 6.483, "dielectric_dependent_pbe0_with_vibrations": 6.033}, "cations": {"Al": {"anions_around": 4.556, "median_bond_angstrom": 1.816}, "Hf": {"anions_around": 6.5, "median_bond_angstrom": 2.134}}, "largest_force_left_ev_angstrom": 0.051, "structure_from_learned_potential": {"lattice_angstrom": [[11.267, 0.0, 0.0], [0.0, 11.267, 0.0], [0.0, 0.0, 11.267]], "sites_fractional": [["Al", 0.9707, 0.0047, 0.3169], ["O", 0.4529, 0.7528, 0.8342], ["Al", 0.4736, 0.2952, 0.2373], ["O", 0.5776, 0.9532, 0.7701], ["O", 0.9912, 0.3273, 0.6169], ["O", 0.1168, 0.2302, 0.4635], ["O", 0.0569, 0.7075, 0.891], ["Al", 0.0524, 0.2429, 0.2189], ["O", 0.1172, 0.516, 0.505], ["Al", 0.584, 0.6911, 0.1943], ["N", 0.5558, 0.7151, 0.6181], ["O", 0.9346, 0.6407, 0.2906], ["O", 0.8065, 0.8833, 0.6542], ["N", 0.4331, 0.5084, 0.581], ["Hf", 0.925, 0.5904, 0.8885], ["O", 0.1366, 0.1626, 0.7707], ["O", 0.015, 0.7958, 0.5144], ["O", 0.5981, 0.4117, 0.9877], ["O", 0.5925, 0.6532, 0.0364], ["O", 0.2205, 0.3481, 0.6629], ["O", 0.9434, 0.9177, 0.848], ["O", 0.249, 0.7115, 0.5575], ["O", 0.6456, 0.6016, 0.7967], ["O", 0.0819, 0.3091, 0.0831], ["O", 0.1103, 0.9937, 0.3833], ["Al", 0.843, 0.0212, 0.5777], ["Hf", 0.6085, 0.5319, 0.6307], ["O", 0.5097, 0.3658, 0.3778], ["Al", 0.8416, 0.8521, 0.9478], ["Al", 0.4476, 0.5323, 0.3899], ["Hf", 0.8046, 0.3303, 0.555], ["O", 0.4178, 0.6999, 0.4007], ["Hf", 0.5053, 0.8433, 0.4822], ["O", 0.4326, 0.7273, 0.151], ["O", 0.6932, 0.4792, 0.4864], ["O", 0.3819, 0.1471, 0.7273], ["Al", 0.7253, 0.3816, 0.0853], ["Hf", 0.6422, 0.027, 0.9361], ["O", 0.1612, 0.0205, 0.9276], ["O", 0.7929, 0.2413, 0.0868], ["O", 0.6254, 0.3097, 0.1982], ["Al", 0.4336, 0.903, 0.7915], ["Al", 0.092, 0.1823, 0.6171], ["O", 0.2819, 0.2616, 0.9183], ["Hf", 0.1055, 0.4867, 0.6895], ["O", 0.6614, 0.1779, 0.853], ["N", 0.3794, 0.359, 0.1308], ["O", 0.2819, 0.7675, 0.9797], ["Hf", 0.2495, 0.1181, 0.3861], ["O", 0.3699, 0.989, 0.9016], ["Al", 0.9153, 0.486, 0.2997], ["O", 0.5732, 0.2736, 0.6], ["O", 0.7308, 0.3931, 0.7073], ["Al", 0.3786, 0.0588, 0.5993], ["Al", 0.5312, 0.0312, 0.2221], ["Al", 0.7297, 0.9206, 0.341], ["Hf", 0.669, 0.7926, 0.7492], ["Al", 0.6602, 0.4255, 0.3308], ["Al", 0.4365, 0.6976, 0.9916], ["N", 0.6708, 0.0671, 0.2979], ["O", 0.7857, 0.4562, 0.222], ["Hf", 0.3899, 0.3277, 0.6313], ["Al", 0.8916, 0.1262, 0.0522], ["Al", 0.7585, 0.1948, 0.2445], ["O", 0.9689, 0.6074, 0.7004], ["O", 0.8303, 0.7291, 0.818], ["O", 0.9763, 0.0708, 0.649], ["O", 0.369, 0.8947, 0.6476], ["O", 0.6846, 0.8487, 0.9237], ["O", 0.3781, 0.5525, 0.9522], ["O", 0.7159, 0.7866, 0.228], ["N", 0.9351, 0.1317, 0.2201], ["O", 0.2724, 0.9381, 0.1538], ["O", 0.1724, 0.7345, 0.3414], ["O", 0.1688, 0.5512, 0.0991], ["O", 0.859, 0.9811, 0.4237], ["O", 0.323, 0.932, 0.4204], ["O", 0.1191, 0.8844, 0.7052], ["Al", 0.0551, 0.3765, 0.4607], ["O", 0.3787, 0.1969, 0.4997], ["Hf", 0.3299, 0.8203, 0.2671], ["Hf", 0.2267, 0.4212, 0.201], ["Hf", 0.9656, 0.7941, 0.7046], ["O", 0.9518, 0.8571, 0.2576], ["O", 0.8072, 0.9988, 0.0218], ["Hf", 0.1949, 0.6134, 0.9402], ["Hf", 0.1779, 0.8853, 0.5386], ["O", 0.4449, 0.1473, 0.2923], ["O", 0.6703, 0.8396, 0.4534], ["O", 0.2436, 0.5827, 0.7598], ["O", 0.7996, 0.4959, 0.9832], ["O", 0.4875, 0.364, 0.7839], ["O", 0.5394, 0.0449, 0.0706], ["O", 0.97, 0.1579, 0.921], ["O", 0.9062, 0.4302, 0.4437], ["O", 0.5205, 0.0249, 0.528], ["Al", 0.8619, 0.7445, 0.1893], ["Al", 0.2248, 0.6105, 0.4333], ["O", 0.8815, 0.7293, 0.0399], ["O", 0.4985, 0.8933, 0.2898], ["Hf", 0.4203, 0.3828, 0.9615], ["N", 0.0598, 0.4581, 0.8691], ["Al", 0.6572, 0.5504, 0.9408], ["O", 0.0463, 0.3908, 0.2896], ["Al", 0.0189, 0.7562, 0.3626], ["Al", 0.2801, 0.1169, 0.8459], ["Hf", 0.5789, 0.174, 0.4498], ["Al", 0.6232, 0.2836, 0.7526], ["N", 0.2965, 0.5004, 0.3419], ["O", 0.2166, 0.0643, 0.5726], ["O", 0.2028, 0.2215, 0.2537], ["O", 0.7587, 0.153, 0.5671], ["Al", 0.0379, 0.0381, 0.819], ["Hf", 0.0989, 0.2883, 0.9147], ["O", 0.7346, 0.2812, 0.3839], ["Hf", 0.3775, 0.667, 0.6692], ["Al", 0.2592, 0.9233, 0.0002], ["O", 0.5758, 0.563, 0.2894]]}, "structure_after_r2scan": {"lattice_angstrom": [[11.73, -0.051, 0.017], [-0.051, 10.763, -0.113], [0.017, -0.113, 11.309]], "sites_fractional": [["Al", 0.9721, 0.0068, 0.3154], ["O", 0.4402, 0.7526, 0.8377], ["Al", 0.4804, 0.2941, 0.2311], ["O", 0.5798, 0.9538, 0.7741], ["O", 0.992, 0.331, 0.615], ["O", 0.1146, 0.2296, 0.457], ["O", 0.0564, 0.7058, 0.9165], ["Al", 0.0539, 0.2445, 0.2186], ["O", 0.1161, 0.5147, 0.5045], ["Al", 0.5725, 0.7112, 0.2034], ["N", 0.5508, 0.7153, 0.6224], ["O", 0.9362, 0.6398, 0.2848], ["O", 0.8098, 0.8863, 0.6477], ["N", 0.4256, 0.5081, 0.5778], ["Hf", 0.9292, 0.5896, 0.8914], ["O", 0.1373, 0.1501, 0.7706], ["O", 0.0136, 0.794, 0.5082], ["O", 0.5967, 0.4259, 0.9941], ["O", 0.5848, 0.6751, 0.0415], ["O", 0.2143, 0.3328, 0.6553], ["O", 0.9449, 0.9164, 0.8457], ["O", 0.24, 0.7122, 0.5614], ["O", 0.6423, 0.6091, 0.7995], ["O", 0.089, 0.3095, 0.0842], ["O", 0.1093, 0.9878, 0.3783], ["Al", 0.8507, 0.0255, 0.5687], ["Hf", 0.5943, 0.5234, 0.6397], ["O", 0.5136, 0.3663, 0.3744], ["Al", 0.8429, 0.8518, 0.9423], ["Al", 0.4428, 0.5296, 0.3943], ["Hf", 0.8034, 0.3368, 0.5573], ["O", 0.4055, 0.6988, 0.4122], ["Hf", 0.5116, 0.8375, 0.4841], ["O", 0.4175, 0.708, 0.1572], ["O", 0.6889, 0.4863, 0.4965], ["O", 0.379, 0.1423, 0.7197], ["Al", 0.7208, 0.3878, 0.0844], ["Hf", 0.6477, 0.026, 0.9406], ["O", 0.1705, 0.0231, 0.9406], ["O", 0.7936, 0.245, 0.0876], ["O", 0.6264, 0.3073, 0.1944], ["Al", 0.4389, 0.909, 0.7942], ["Al", 0.0978, 0.1835, 0.6143], ["O", 0.2844, 0.2701, 0.9094], ["Hf", 0.1077, 0.4836, 0.6882], ["O", 0.6409, 0.187, 0.8641], ["N", 0.3852, 0.3535, 0.1277], ["O", 0.283, 0.7726, 0.9891], ["Hf", 0.2445, 0.1163, 0.3819], ["O", 0.3716, 0.9981, 0.9037], ["Al", 0.9108, 0.4821, 0.2977], ["O", 0.5637, 0.2732, 0.5984], ["O", 0.7247, 0.3914, 0.7089], ["Al", 0.3742, 0.0509, 0.5866], ["Al", 0.5356, 0.0172, 0.2218], ["Al", 0.7314, 0.9179, 0.3439], ["Hf", 0.6762, 0.7949, 0.7389], ["Al", 0.659, 0.4386, 0.3378], ["Al", 0.4307, 0.6986, 0.9959], ["N", 0.668, 0.0643, 0.2975], ["O", 0.7792, 0.4626, 0.227], ["Hf", 0.382, 0.3252, 0.6327], ["Al", 0.8945, 0.1302, 0.0543], ["Al", 0.7524, 0.1987, 0.244], ["O", 0.9816, 0.61, 0.7023], ["O", 0.8356, 0.723, 0.8089], ["O", 0.987, 0.0649, 0.6168], ["O", 0.3729, 0.8901, 0.6516], ["O", 0.6947, 0.8461, 0.912], ["O", 0.3755, 0.5493, 0.9513], ["O", 0.7236, 0.7895, 0.2312], ["N", 0.9348, 0.1356, 0.2195], ["O", 0.2889, 0.9481, 0.1675], ["O", 0.1725, 0.7302, 0.3418], ["O", 0.1802, 0.5469, 0.0989], ["O", 0.8588, 0.9802, 0.4152], ["O", 0.3241, 0.9359, 0.4233], ["O", 0.1148, 0.8877, 0.7103], ["Al", 0.046, 0.3764, 0.4581], ["O", 0.3751, 0.1984, 0.4922], ["Hf", 0.3266, 0.8099, 0.2719], ["Hf", 0.2369, 0.4124, 0.1981], ["Hf", 0.9605, 0.7979, 0.6947], ["O", 0.962, 0.8573, 0.2474], ["O", 0.8081, 0.0008, 0.0194], ["Hf", 0.1953, 0.6136, 0.9422], ["Hf", 0.1681, 0.8854, 0.539], ["O", 0.4529, 0.1412, 0.2872], ["O", 0.6706, 0.839, 0.4578], ["O", 0.2438, 0.5823, 0.7605], ["O", 0.7945, 0.502, 0.9833], ["O", 0.4914, 0.3765, 0.7773], ["O", 0.5431, 0.0156, 0.0702], ["O", 0.9786, 0.1516, 0.927], ["O", 0.9026, 0.4329, 0.4427], ["O", 0.5166, 0.0251, 0.5253], ["Al", 0.8622, 0.7453, 0.1875], ["Al", 0.2242, 0.6047, 0.436], ["O", 0.8747, 0.7291, 0.0374], ["O", 0.5089, 0.8664, 0.2836], ["Hf", 0.4291, 0.3818, 0.9601], ["N", 0.0613, 0.4547, 0.8673], ["Al", 0.6586, 0.5699, 0.9469], ["O", 0.0419, 0.3943, 0.2901], ["Al", 0.024, 0.7559, 0.3539], ["Al", 0.2818, 0.1179, 0.8403], ["Hf", 0.571, 0.1783, 0.4419], ["Al", 0.6174, 0.2804, 0.7477], ["N", 0.2977, 0.491, 0.3448], ["O", 0.2175, 0.0663, 0.5698], ["O", 0.2002, 0.2183, 0.2478], ["O", 0.7634, 0.1568, 0.5755], ["Al", 0.0568, 0.0215, 0.8331], ["Hf", 0.1049, 0.2838, 0.9175], ["O", 0.7279, 0.2856, 0.3867], ["Hf", 0.3705, 0.6754, 0.6708], ["Al", 0.2725, 0.9343, 0.013], ["O", 0.5714, 0.5756, 0.2992]]}, "run_times": ["r²SCAN and HSE06 on the channel's crystal in our DFT code (4 atoms): 11 s on 16 vCPUs (Intel Xeon).", "melt, quench and vibrations of the glass with PET-MAD, 6 runs (118 atoms): 2,426 to 2,753 s each on 4 vCPUs (AMD EPYC).", "r²SCAN relaxation of the glass in our DFT code, 6 runs (118 atoms): 127 to 663 s each on 16 vCPUs (AMD EPYC, Intel Xeon).", "levels of the glass in our DFT code, once with HSE06 and twice with dielectric-dependent PBE0, 6 runs (118 atoms): 351 to 636 s each on 16 vCPUs (AMD EPYC, Intel Xeon).", "melt and quench of the insulator on the channel with PET-MAD, 10 runs (295 atoms): 734 to 1,758 s each on 16 vCPUs (AMD EPYC, Intel Xeon).", "r²SCAN relaxation of the stack in our DFT code, 10 runs (385 atoms): 354 to 720 s each on 16 vCPUs (AMD EPYC, Intel Xeon)."]}